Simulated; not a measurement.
{"formula": "Cs4PtS", "space_group": "P4/mmm", "property": "band gap under pressure", "method": {"name": "r²SCAN, from cells of slightly less and more volume with the shape and atoms relaxed, at 0 K", "program": "dft", "known_error": "In our tests of r²SCAN on nine mostly stiff crystals without moments, the gap's dE/d ln V was on average 1.0 eV from the measured one and its dE/dP 7 meV per GPa, though a soft crystal's error per GPa can be many times that."}, "notes": ["The slopes leave out spin–orbit coupling, which can change them.", "The remaining notes are on the crystal's structure and ground state.", "In an intermetallic compound, boride, carbide or silicide of a transition metal, the gap in r²SCAN can be too wide as well as too narrow.", "With spin–orbit coupling a gap in r²SCAN is usually too narrow, so it needn't be nearer the real one than the gap without."], "caution": "Some of these results are doubtful; see the notes after them.", "values": {"gap_slope_with_pressure_meV_per_GPa": 65.2, "gap_slope_with_log_volume_eV": -0.96, "least_direct_gap_slope_with_log_volume_eV": -0.96, "hydrostatic_bulk_modulus_GPa": 14.7}, "structure": {"cell": {"a": 5.763, "c": 8.118}, "sites": [["Cs", "4i", 0, 0.5, 0.2499], ["Pt", "1a", 0, 0, 0], ["S", "1d", 0.5, 0.5, 0.5]], "relaxed_in": "r²SCAN", "starting_structure": "a calculated one from the Open Quantum Materials Database"}, "ground_state": {"method": "r²SCAN", "program": "dft", "energy_above_hull_meV_per_atom": 19, "band_gap_eV": 1.48, "band_gap_with_spin_orbit_eV": 1.09, "magnetic_order": "none"}, "notes_on_the_results": {"notes": ["With 2% less and more volume (steps of 0.02 in ln V), and the shape and atoms relaxed, the pressure changes by +0.31 and −0.28 GPa, which is a bulk modulus of 14.7 GPa. Each 1% of volume changes a by 0.33% and c by 0.34%.", "The r²SCAN gap changes by +19 meV when squeezed and by −19 meV when stretched, so dE/d ln V is −0.96 eV and dE/dP is 65.2 meV per GPa.", "The gap stays direct, so the least direct gap has nearly the same slope.", "A slope of under 1 eV in the volume is within the method's error, so even its sign is unsure."]}, "run_times": {"this_property": ["r²SCAN relaxation in a fixed cell, 5 runs (6 atoms, 150 k-points): from 8 s (1 step) to 19 s (3 steps) on 4 vCPUs (Intel Xeon), summing to 52 s.", "r²SCAN single point with band energies, 3 runs (6 atoms, 36 k-points, bands at 16 k-points): 8 s each on 4 vCPUs (Intel Xeon), summing to 24 s.", "Together these used 5.1 vCPU-minutes."]}}